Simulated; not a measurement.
{"formula": "YbReN3", "space_group": "C2/c", "property": "orbital make-up of the electronic states", "method": {"name": "r²SCAN, with Löwdin's projections of the states", "program": "our DFT code", "known_error": "In our tests on 61 crystals, our DFT code and VASP agreed within 0.05 eV on a centre and 1 point on a share nine times in ten, but another choice of orbitals often changes a share by 10 to 60% of itself, and typically moves a centre by 0.1 eV, or by 0.3 for an early metal's d and 0.7 for a metal's p."}, "notes": ["Our DFT code projects the states on free atoms' orbitals, made orthogonal by Löwdin's method, and our own script averages over energy, so counts and shares are approximate.", "A shell's centre is the mean energy of the middle 80% of its filled states, over all its element's atoms, and its marks are the means around their 10% and 90% points. Its count includes its share of the bonds, so a formally empty shell has one too.", "What a shell has below the lowest energy that is counted, as in the 2s bands of N, O and F, is left out, so its count can be short.", "Energies are from the valence-band top, and states are counted down to −12 eV. A shell may have gaps between its marks, so its centre is a mean and needn't be a level. Weight in a distant band can pull a mark far out, and the centre too.", "The shares of the highest filled and the lowest empty state are means over any states that are degenerate with them. Those within 0.3 eV can differ, since a flatter band nearby can outweigh that state.", "The rest of the states lies in shells that aren't named, such as most elements' outer s, or in no orbital, as between the atoms. Most metals' empty p shells aren't projected on, so their neighbours' counts and shares take in part of that weight.", "The d shell of Yb is wide enough to take in part of the neighbours' states, so its weight in the filled states can be too high.", "The remaining notes are on the crystal's structure and ground state.", "r²SCAN binds trivalent Yb too weakly, by about 0.6 eV for each Yb atom beyond its usual error, and divalent YbCl₂ by 0.4, in our tests against measurement.", "r²SCAN puts ytterbium's filled 4f states too high, so the real gap may be much wider than r²SCAN's.", "With spin–orbit coupling a gap in r²SCAN is usually too narrow, so it needn't be nearer the real one than the gap without."], "caution": "The crystal's structure or ground state is in some doubt; see the notes after the results.", "values": {"filled_shells": {"Yb 5d": {"electrons_per_atom": 1.1, "centre_eV": -4.62, "lower_mark_eV": -6.7, "upper_mark_eV": -2.2}, "Yb 4f": {"electrons_per_atom": 13.6, "centre_eV": -0.25, "lower_mark_eV": -0.4, "upper_mark_eV": -0.1}, "Re 5d": {"electrons_per_atom": 4.3, "centre_eV": -6.12, "lower_mark_eV": -7.6, "upper_mark_eV": -3.2}, "N 2p": {"electrons_per_atom": 4.0, "centre_eV": -4.57, "lower_mark_eV": -7.1, "upper_mark_eV": -2.6}}, "shares_within_0.3_eV_of_the_valence_band_top_percent": {"Yb 4f": 97, "N 2p": 1, "Re 5d": 1}, "shares_within_0.3_eV_of_the_conduction_band_bottom_percent": {"Re 5d": 37, "N 2p": 28, "Yb 4f": 23, "Yb 5d": 8, "the rest": 5}, "shares_of_the_highest_filled_state_percent": {"Yb 4f": 89, "N 2p": 9, "Re 5d": 1, "the rest": 1}, "shares_of_the_lowest_empty_state_percent": {"Re 5d": 33, "Yb 4f": 32, "N 2p": 23, "Yb 5d": 7, "the rest": 5}}, "structure": {"cell": {"a": 10.845, "b": 9.504, "c": 6.186, "beta": 111.44}, "sites": [["Yb", "4e", 0, 0.0875, 0.25], ["Yb", "4e", 0, 0.7006, 0.25], ["Re", "8f", 0.2089, 0.4095, 0.2322], ["N", "8f", 0.1148, 0.1112, 0.6574], ["N", "8f", 0.1308, 0.2455, 0.1597], ["N", "8f", 0.1468, 0.5006, 0.9448]], "relaxed_in": "r²SCAN", "starting_structure": "a guess, made by putting other elements into another crystal's structure, and relaxing or resizing it with learned potentials"}, "ground_state": {"method": "r²SCAN", "program": "our DFT code", "energy_above_hull_meV_per_atom": 0, "magnetic_order": "none"}, "notes_on_the_results": {"notes": ["These states are calculated without spin–orbit coupling, which would split Re 5d and Yb 4f, and could mix or swap the make-up of the band edges.", "The remaining notes are on the crystal's structure and ground state.", "Learned potentials relaxed some other structures of this formula and put them higher, and DFT didn't calculate them, so one may still be lower.", "Spin–orbit coupling takes the ground state's density of states at the Fermi level from 0.00 to 1.02 per eV per atom."]}, "run_times": {"this_property": ["Our DFT code, r²SCAN single point with density of states (20 atoms, 5×5×5 k-mesh, 640-point k-mesh for the density of states): 99 s on 16 vCPUs (Intel Xeon)."]}}